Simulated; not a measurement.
{"material": "amorphous Ti₈₅Bi₁₅ oxide", "nominal_atomic_percent": {"Bi": 5.13, "O": 65.81, "Ti": 29.06}, "how_its_cells_were_made": "The learned potential PET-MAD-S 1.6 cooled 6 melts of about 100 atoms (starting temperature 3100 to 3200 K) at 68 to 71 K/ps, with its pressure corrected to DFT's, to 45% of their starting temperature, and then to 300 K in a few ps. VASP, in r²SCAN+rVV10 without spin, then relaxed each glass's atoms and volume at 0 K. Springs kept the hot anions from pairing. So fast a quench leaves more disorder than a real glass has, and the composition may really crystallise or unmix.", "cell": "Number 1 of 6. One cell's values scatter about the glass's.", "atoms_in_the_cell": {"Bi": 6, "O": 67, "Ti": 29}, "structure": {"method": "A learned potential's quench, last relaxed in r²SCAN+rVV10 by our DFT code.", "cubic_cell_side_angstrom": 10.783, "positions_angstrom": {"Bi": [[7.59, 9.9, 10.37], [7.46, 2.62, 1.54], [5.25, 6.33, 10.2], [4.74, 6.26, 4.94], [1.92, 8.02, 9.51], [2.64, 2.15, 7.17]], "O": [[1.48, 2.29, 3.15], [1.82, 0.76, 5.59], [10.7, 4.07, 0.47], [4.67, 4.68, 8.87], [10.11, 10.38, 6.39], [4.1, 8.3, 6.34], [7.72, 5.67, 3.95], [9.97, 2.07, 4.93], [5.7, 1.0, 5.29], [2.95, 3.95, 1.21], [10.1, 10.65, 3.82], [4.84, 6.73, 1.64], [10.22, 5.38, 4.15], [2.95, 5.56, 5.82], [0.94, 9.95, 9.83], [3.83, 1.95, 9.24], [0.09, 1.26, 0.68], [3.6, 9.09, 1.96], [9.5, 6.17, 1.82], [8.19, 8.36, 2.66], [0.82, 3.93, 6.31], [2.82, 0.54, 0.7], [4.59, 7.93, 8.97], [9.36, 0.51, 8.93], [9.33, 7.93, 5.19], [8.82, 4.38, 6.23], [3.8, 2.9, 4.84], [1.66, 10.47, 2.83], [8.59, 2.48, 10.49], [1.46, 8.75, 4.98], [8.89, 5.83, 8.28], [6.55, 1.08, 8.88], [8.66, 8.02, 0.01], [6.25, 9.74, 6.57], [3.88, 0.16, 7.2], [1.56, 9.28, 7.4], [1.78, 2.93, 10.13], [5.36, 2.88, 0.14], [5.19, 2.5, 7.11], [2.85, 7.07, 3.38], [5.77, 8.26, 3.93], [3.12, 6.13, 10.67], [1.24, 5.89, 1.34], [0.99, 1.3, 8.2], [6.41, 6.65, 7.03], [6.09, 4.51, 5.9], [9.29, 3.55, 2.63], [3.8, 10.24, 4.42], [1.69, 4.71, 3.44], [1.01, 5.11, 8.84], [10.05, 8.54, 7.98], [7.91, 0.56, 1.7], [10.77, 7.16, 10.07], [7.7, 10.48, 4.35], [4.26, 4.83, 3.19], [10.05, 9.69, 1.29], [7.13, 2.92, 4.08], [1.42, 8.5, 1.02], [7.17, 3.68, 8.45], [4.08, 1.92, 2.3], [9.91, 3.14, 8.45], [0.08, 7.81, 3.0], [6.03, 8.82, 0.46], [7.9, 1.45, 6.75], [0.37, 6.49, 6.49], [5.55, 10.47, 2.67], [7.35, 8.41, 8.7]], "Ti": [[2.92, 9.63, 6.07], [0.15, 10.55, 8.17], [1.64, 4.73, 10.56], [8.26, 1.95, 8.51], [3.67, 0.08, 2.6], [1.04, 10.52, 0.84], [10.32, 7.76, 1.06], [8.58, 4.08, 4.33], [10.49, 4.71, 7.62], [3.47, 2.26, 0.26], [7.38, 4.99, 7.18], [8.97, 0.63, 5.43], [8.99, 6.98, 3.64], [8.79, 10.09, 2.7], [5.76, 8.2, 7.58], [5.7, 0.66, 7.18], [0.72, 1.09, 4.21], [3.17, 5.84, 1.99], [10.73, 4.85, 2.36], [5.37, 3.07, 9.06], [1.3, 5.32, 5.25], [10.78, 8.31, 6.18], [5.32, 8.5, 2.07], [1.74, 8.51, 3.07], [9.09, 7.48, 9.04], [5.58, 2.83, 5.24], [10.53, 2.54, 10.26], [5.86, 10.01, 4.49], [3.08, 3.27, 3.18]]}}, "density": {"method": "The volume that VASP's r²SCAN+rVV10 gave after the learned potential's quench.", "known_error": "It was 4% from the measured density (root mean square) in 45 oxide glasses and dense films.", "g_per_cm3": 4.92}, "thermal_conductivity": {"method": "Calculated by the harmonic theory of Allen and Feldman, in r²SCAN+rVV10 without spin, by our plane-wave PAW DFT code. That relaxed the cell's atoms again at its volume, to 0.003 eV/Å, and found its force constants by perturbation theory, at 500 eV and Γ. They were interpolated to 4×4×4 wavevectors, with the long-ranged forces of the Born charges. A mode's diffusivity sums its couplings to the others by the heat flux, and we gave that sum's delta function a Gaussian's standard deviation of 1.2 meV, which is four spacings of the lower half of the modes. The modes have Bose–Einstein statistics, and the structure is frozen at every temperature. Anharmonicity, the long free paths of sound waves, any electrons' heat and a film's interfaces are left out.", "known_error": "It usually reads low, and it failed its check on films. For about 55 bulk oxide glasses at room temperature, it gave a median 0.8 of the measured value, and 0.65 to 1.1 for eight in ten. About a quarter of those were measured as diffusivities, which we multiplied by our own heat capacities. For 19 oxide and nitride films the median was 0.8 too, but that range was 0.5 to 1.6, and it predicted the changes between one laboratory's films no better than assuming none. In–Zn and In–Ga–Zn oxides read 0.45 to 0.75, and no oxide of Hf or Zr could be checked. Other temperatures are nearly unchecked, and the cold values can be much lower still, as Si₃N₄'s was at 100 K.", "at_300_k_w_per_m_k": 0.99, "along_x_y_and_z_at_300_k_w_per_m_k": [0.938, 0.995, 1.04], "by_temperature_w_per_m_k": {"100 K": 0.42, "150 K": 0.633, "200 K": 0.793, "250 K": 0.907, "300 K": 0.99, "400 K": 1.09, "500 K": 1.15, "600 K": 1.19}}, "dielectric_response": {"method": "Perturbation theory in r²SCAN+rVV10 by our DFT code, on a shifted 2×2×2 mesh, with the ions' part from the harmonic modes at Γ. One soft mode can dominate that part in a cell.", "known_error": "These weren't themselves checked against measurements. In 356 oxide cells both constants were a median 2% above those of a method in VASP, whose static constant erred by about 25% against measured oxides. That one was 1.6 to 1.8 times too high for five of nine films with much La or Zr, and only 0.4 to 0.6 of the four highest measured constants, those of Nb₂O₅, SrTa₂O₆, LaLuO₃ and a bismuth borate.", "electronic_dielectric_constant": 5.52, "static_dielectric_constant": 33.3, "mean_born_charges_e": {"Bi": 4.63, "O": -2.68, "Ti": 5.23}}, "run_times": ["r²SCAN+rVV10 relaxation, perturbation theory with a field and Allen–Feldman sums in our DFT code (102 atoms): 567 s on 16 vCPUs (AMD EPYC)."]}